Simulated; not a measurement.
{"formula": "Al2CS", "space_group": "P-4m2", "property": "point defect", "of": {"defect": "N on S's site"}, "method": {"name": "HSE06 supercell at one k-point, with the atoms held where r²SCAN left them after a search in PBEsol, and corrected for its size", "program": "VASP 6.6.1, with our DFT code for the band gap and the permittivities, and pydefect 0.10.1 for the correction", "known_error": "Only two deep acceptors' levels were checked, which were 0.06 and 0.13 eV deeper than measured; it binds localised holes less deeply than our study in r²SCAN, by up to 2 eV in the widest gaps."}, "notes": ["Charges from +1 to −1 were calculated, in a supercell of 64 atoms whose images lie 10.3 Å apart. There, at one mean-value k-point, away from Γ, VASP relaxed ten defect structures with PBEsol, and then, with r²SCAN, the best at each charge that the defect held. A relaxation stops, often at its first step in the second functional, once it is predicted to gain under 4 meV more in the first or 8 meV in the second, and that gain is counted. One that runs out of steps may have up to 50 meV left. The size correction (after Kumagai and Oba) uses a static permittivity of 9.4 to 11.0 by axis.", "Only the nearest neighbours are listed, so longer bonds may be left out."], "caution": "Some of these results are doubtful; see the notes after them.", "values": {"host_band_gap_eV": 1.19, "stable_charges": [0, -1], "further_charges_may_be_stable": true, "transition_levels": [{"charges": "0/-1", "above_valence_band_eV": null, "below_conduction_band_eV": null}]}, "structure": {"cell": {"a": 3.443, "c": 5.131}, "sites": [["Al", "2g", 0, 0.5, 0.1885], ["C", "1a", 0, 0, 0], ["S", "1c", 0.5, 0.5, 0.5]], "relaxed_in": "r²SCAN", "starting_structure": "a calculated one from the Open Quantum Materials Database"}, "ground_state": {"method": "r²SCAN", "program": "our DFT code", "energy_above_hull_meV_per_atom": 48, "magnetic_order": "none"}, "notes_on_the_results": {"notes": ["VASP then ran HSE06 on two of the defect's structures and on the perfect cell, with the atoms held. Those are the states that were stable in r²SCAN or might become so, and the hybrid hasn't tested any other charge. The valence-band top is the perfect cell's highest level, moved by r²SCAN's step from its k-point to the true top, and the gap of 1.2 eV is HSE06's by our DFT code.", "As the Fermi level rises through the gap, the defect's charge goes from 0 to −1. (0/−1) isn't settled: at a charge of 0, the study in r²SCAN, with self-interaction taken out, traps its hole, and the hybrid binds it less than that study does, and by under 0.6 eV if at all, on a structure from that study. It isn't known whether the defect can turn positive.", "Counting from the valence-band top, the study from r²SCAN's energies, in the same gap, has (0/−1) at 0.36 eV. That study's energy at a charge of 0 isn't plain r²SCAN's, whose self-interaction tends to spread a carrier. The trapped hole's energy is taken from its orbital, as calculated in the same structure without that carrier.", "At a charge of −1, it has 4 Al at 1.99 Å, where S had 4 Al at 2.35 Å.", "With self-interaction taken out, the study in r²SCAN traps a hole 0.36 eV from the valence-band top, at a charge of 0. Methods can differ by half an eV or more on such a carrier, even on one structure.", "These further numbers aren't settled. A state at a charge of 0 isn't counted, since a carrier is bound less than in r²SCAN with its self-interaction taken out. If it is counted, then by HSE06's own states, at 0 and −1, (0/−1) lies 0.28 eV above the valence-band top.", "No starting structure put a second hole into the first one's distortion, so a state with two may lie lower than any here, which would deepen its level or add one.", "The remaining notes are on the crystal's structure and ground state.", "The crystal lies 48 meV per atom above another structure of this formula, one from OQMD in space group I-42d.", "At its size, the gap in r²SCAN is typically 20 to 40% too narrow, by our tests, and can be under half the real one."]}, "run_times": {"this_property": ["Our DFT code, r²SCAN single point (4 atoms, 150 k-points): 5 s on 4 vCPUs (Intel Xeon).", "Our DFT code, HSE06 single point with band energies (4 atoms, 256 k-points, bands at 1 k-point): 13 s on 16 vCPUs (Intel Xeon).", "Our DFT code, r²SCAN single point with band energies (4 atoms, 432 k-points, bands at 4 k-points): 8 s on 4 vCPUs (Intel Xeon).", "Our DFT code, r²SCAN DFPT Γ-point phonons, permittivity and Born charges with their ground state (4 atoms, 256 k-points, further k-points of its own for the field's response): 20 s on 4 vCPUs (AMD EPYC).", "pydefect, finite-size charge corrections, 13 runs: 2 to 3 s each on 4 vCPUs, summing to 29 s.", "Its runs, timed or not, include those on the perfect crystal, and the semilocal search for the defect's structures."]}}